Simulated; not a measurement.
{"formula": "Ca3TeSe2", "space_group": "P-3m1", "property": "electric field gradients and quadrupole couplings", "method": {"name": "r²SCAN+rVV10", "program": "dft", "known_error": "In our tests on 74 crystals, 83 quadrupole couplings of various elements lay typically 10% from the measured ones, and within 25% four times in five, though small ones can be far off."}, "notes": ["The gradients are for atoms at rest. Vzz is the tensor's principal value of largest size. A coupling is the size of eQVzz/h, for the isotope's tabulated quadrupole moment Q (Stone, IAEA, INDC(NDS)-0833, 2021). A site's number counts its element's sites in the structure's order.", "Spin–orbit coupling is left out, which can move the gradients at and beside Te. In our tests it moved some heavy elements' by next to nothing, and Bi's in Bi₂Se₃ by over half.", "The remaining notes are on the crystal's structure and ground state.", "The gap in r²SCAN+rVV10 is typically 20 to 30% too narrow, by our tests.", "With spin–orbit coupling a gap in r²SCAN+rVV10 is usually too narrow, so it needn't be nearer the real one than the gap without."], "structure": {"cell": {"a": 4.276, "c": 10.509}, "sites": [["Ca", "1a", 0, 0, 0], ["Ca", "2d", "1/3", "2/3", 0.3185], ["Te", "1b", 0, 0, 0.5], ["Se", "2d", "1/3", "2/3", 0.8405]], "relaxed_in": "r²SCAN+rVV10", "starting_structure": "a calculated one from the Open Quantum Materials Database"}, "values": {"sites": {"Ca1": {"Vzz_1e21_V_per_m2": 0.31, "asymmetry": 0.0, "Vzz_axis": "along c", "isotope": "43Ca", "quadrupole_coupling_size_MHz": 0.302, "highest_NQR_line_MHz": 0.065}, "Ca2": {"Vzz_1e21_V_per_m2": -0.075, "asymmetry": 0.0, "Vzz_axis": "along c", "isotope": "43Ca", "quadrupole_coupling_size_MHz": 0.074, "highest_NQR_line_MHz": 0.016}, "Te": {"Vzz_1e21_V_per_m2": 5.82, "asymmetry": 0.0}, "Se": {"Vzz_1e21_V_per_m2": -1.63, "asymmetry": 0.0}}}, "ground_state": {"method": "r²SCAN+rVV10", "program": "dft", "energy_above_hull_meV_per_atom": 18, "magnetic_order": "none"}, "run_times": {"this_property": ["r²SCAN+rVV10 single point with electric field gradients (6 atoms, 243 k-points): 8 s on 4 vCPUs (AMD EPYC)."]}}